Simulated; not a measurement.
{"formula": "FePt6Cu", "space_group": "P4/mmm", "property": "magnetic ground state among collinear orders", "method": {"name": "r²SCAN", "program": "dft", "known_error": "On metals of V to Ni other than oxides and halides in our tests, it told rightly whether a magnet has a net moment or is an antiferromagnet in 82 of 96, made strong magnets' net moments 14% too large on average, and gave moments to 13 of 22 that have no magnetic order. Its competing phases and elements may have used any of our builds. Put on one zero, their energies agreed within 0.13 meV per atom in nine of ten, but about one magnetic run in fifty ended in another state."}, "notes": ["The moments are spins alone, and a site's is that within a sphere whose radius is about 0.4 of its atom's shortest bond.", "A label such as Pt1 counts that element's sites, in the structure's order.", "The values with spin–orbit coupling rest on a further run, with no atom moved and the spins started along c. All the others leave it out.", "The polarisation is averaged over about 0.1 eV.", "Moments that are too large can reverse the polarisation's sign, as they do in iron.", "In our tests r²SCAN made most magnetic metals' net moments too large, a few by over half. A weak moment can be several times too large, and even a large one may not be real."], "caution": "Some of these results are doubtful; see the notes after them.", "values": {"magnetic_order": "ferromagnetic", "kind_of_order_is_decided_in_this_method": true, "net_moment_μB_per_formula_unit": 4.63, "magnetisation_T": 0.46, "site_moments_μB": {"Fe": 3.55, "Pt1": 0.24, "Pt2": 0.13, "Pt3": 0.22}, "spin_polarisation_at_fermi_level_percent": 2, "with_spin_orbit": {"sizes_of_spin_moments_μB": {"Fe": 3.53, "Pt": {"from": 0.1, "to": 0.23}}, "net_spin_moment_μB_per_formula_unit": 4.44}, "without_it_on_the_same_k_points": {"sizes_of_spin_moments_μB": {"Fe": 3.55, "Pt": {"from": 0.14, "to": 0.25}}, "net_spin_moment_μB_per_formula_unit": 4.67}, "list_of_orders": [{"order": "parallel spins", "energy_meV_per_magnetic_atom": 0}, {"order": "spins opposed in none of the Fe–Fe pairs at 3.88 Å and half at 7.72 Å", "energy_meV_per_magnetic_atom": 33}, {"order": "spins opposed in half of the Fe–Fe pairs at 3.88 Å and none at 7.72 Å", "energy_meV_per_magnetic_atom": 55}, {"order": "spins opposed in none of the Fe–Fe pairs at 3.88 Å and all at 7.72 Å", "energy_meV_per_magnetic_atom": 60}, {"order": "spins opposed in all of the Fe–Fe pairs at 3.88 Å and none at 7.72 Å", "energy_meV_per_magnetic_atom": 79}]}, "measured": ["Measured on FeCuPt6 (alloy, Pm-3m): saturation moment per atom 0.5125 μB (5 K, SQUID magnetization at 5 T)."], "structure": {"cell": {"a": 3.886, "c": 7.702}, "sites": [["Fe", "1a", 0, 0, 0], ["Pt", "1c", 0.5, 0.5, 0], ["Pt", "1d", 0.5, 0.5, 0.5], ["Pt", "4i", 0, 0.5, 0.2486], ["Cu", "1b", 0, 0, 0.5]], "relaxed_in": "r²SCAN", "starting_structure": "a calculated one from the Alexandria database"}, "ground_state": {"method": "r²SCAN", "program": "dft", "energy_above_hull_meV_per_atom": 0}, "notes_on_the_results": {"notes": ["By their coarse meshes of k-points, the list's energies can be several meV off.", "This is the lowest state found from eight collinear starts. The list's distances and energies, per Fe, are from rougher runs with fewer k-points, on the structure relaxed from parallel spins. With the two compared states relaxed and with the full k-points, the best other state of short period (spins opposed in half of the pairs at 3.88 Å and none at 7.72 Å) lies 52 meV per Fe higher. An order that turns over less often, as with two layers up and two down, or unevenly, as with one spin in four, lies closer to parallel spins, at +33 meV per Fe in the rougher runs, but isn't counted as the best other state. The list leaves out further states, from +65 up."]}}